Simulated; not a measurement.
{"formula": "Cu2AuZn", "space_group": "Pmm2", "property": "electric field gradients and quadrupole couplings", "method": {"name": "r²SCAN", "program": "dft", "known_error": "These runs use's own PAW data, which differ from the ground state's."}, "notes": ["The gradients are for atoms at rest. Vzz is the tensor's principal value of largest size. A coupling is the size of eQVzz/h, for the isotope's tabulated quadrupole moment Q (Stone, IAEA, INDC(NDS)-0833, 2021). A site's number counts its element's sites in the structure's order.", "Spin–orbit coupling is left out, which can move the gradients at and beside Au. In our tests it moved some heavy elements' by next to nothing, and Bi's in Bi₂Se₃ by over half."], "caution": "Some of these results are doubtful; see the notes after them.", "values": {"sites": {"Cu1": {"Vzz_1e21_V_per_m2": -0.57, "asymmetry": 0.5, "isotope": "63Cu", "quadrupole_coupling_size_MHz": 3.02, "highest_NQR_line_MHz": 1.57}, "Cu2": {"Vzz_1e21_V_per_m2": 0.67, "asymmetry": 0.52, "isotope": "63Cu", "quadrupole_coupling_size_MHz": 3.55, "highest_NQR_line_MHz": 1.85}, "Au": {"Vzz_1e21_V_per_m2": 11.6, "asymmetry": 0.51, "Vzz_axis": "along b", "isotope": "197Au", "quadrupole_coupling_size_MHz": 154, "highest_NQR_line_MHz": 80.2}, "Zn": {"Vzz_1e21_V_per_m2": -1.26, "asymmetry": 0.72, "isotope": "67Zn", "quadrupole_coupling_size_MHz": 3.71, "highest_NQR_line_MHz": 1.03}}}, "structure": {"cell": {"a": 2.792, "b": 3.492, "c": 5.56}, "sites": [["Cu", "1a", 0, 0, 0], ["Cu", "1d", 0.5, 0.5, 0.2185], ["Au", "1a", 0, 0, 0.491], ["Zn", "1d", 0.5, 0.5, 0.7675]], "relaxed_in": "r²SCAN", "starting_structure": "a calculated one from the Alexandria database"}, "ground_state": {"method": "r²SCAN", "program": "dft", "energy_above_hull_meV_per_atom": 29, "magnetic_order": "none"}, "notes_on_the_results": {"notes": ["By Löwdin's projections in the DFT code, Au's d orbitals hold 9.76 electrons, and dxy + dx²−y² − (dxz + dyz)/2 − dz² is −0.02, with z along the axis of Vzz. These counts move charge from anions to cations, so they compare only between sites with like neighbours, and to about 0.03 electron. A positive imbalance makes Vzz more positive, but uneven p orbitals, which aren't counted, often outweigh it.", "The gradient at Au is less sure than the known error says. Those of linear gold(I) were 11 to 38% too small, and those of square-planar gold(III) up to 1.9 mm/s off, most of all where the measured one is near zero.", "At Cu1, Cu2 and Zn, a coarser mesh of k-points may change the gradient by up to a quarter, or by 0.04 × 10²¹ V/m² where it is small.", "The remaining notes are on the crystal's structure and ground state.", "The crystal lies 29 meV per atom above another structure of this formula, one from Alexandria in space group P4/mmm."]}, "run_times": {"this_property": ["r²SCAN single point with electric field gradients (4 atoms, 18,032 k-points): 6.5 min on 4 vCPUs (Intel Xeon).", "r²SCAN single point with electric field gradients on a coarser k-mesh as a check (4 atoms, 7,140 k-points): 89 s on 4 vCPUs (Intel Xeon).", "r²SCAN single point (4 atoms, 3,888 k-points): 86 s on 4 vCPUs (Intel Xeon).", "Together these used 37 vCPU-minutes."]}}